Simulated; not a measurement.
{"formula": "Ba8Ag2As", "space_group": "Cm", "property": "electric field gradients and quadrupole couplings", "method": {"name": "r²SCAN", "program": "dft", "known_error": "In our tests on 74 crystals, none a known magnet or with a U, 83 quadrupole couplings lay typically 10% from the measured ones, but small ones can be far off, and in four salts with nearly degenerate d orbitals Fe's Mössbauer splittings were mostly 1.6 to 3 times too large."}, "notes": ["The gradients are for atoms at rest. Vzz is the tensor's principal value of largest size. A coupling is the size of eQVzz/h, for the isotope's tabulated quadrupole moment Q (Stone, IAEA, INDC(NDS)-0833, 2021). A site's number counts its element's sites in the structure's order.", "The gradients are those of the magnetic state, whose order, uneven filling of the orbitals or slight distortion can give a site a gradient or an asymmetry that the structure's symmetry forbids. Where it makes a site's atoms differ, the largest is given. An NQR line leaves out the hyperfine field of that order, which would split it.", "The remaining notes are on the crystal's structure and ground state.", "r²SCAN can give a metal moments that are too large, or that the real one lacks, and can choose the wrong order."], "caution": "Some of these results are doubtful; see the notes after them.", "values": {"sites": {"Ba1": {"Vzz_1e21_V_per_m2": 5.32, "asymmetry": 0.07, "isotope": "137Ba", "quadrupole_coupling_size_MHz": 30.4, "highest_NQR_line_MHz": 15.2}, "Ba2": {"Vzz_1e21_V_per_m2": -2.57, "asymmetry": 0.71, "isotope": "137Ba", "quadrupole_coupling_size_MHz": 14.7, "highest_NQR_line_MHz": 7.92}, "Ba3": {"Vzz_1e21_V_per_m2": -8.74, "asymmetry": 0.55, "isotope": "137Ba", "quadrupole_coupling_size_MHz": 49.9, "highest_NQR_line_MHz": 26.2}, "Ba4": {"Vzz_1e21_V_per_m2": -9.83, "asymmetry": 0.25, "isotope": "137Ba", "quadrupole_coupling_size_MHz": 56.1, "highest_NQR_line_MHz": 28.3}, "Ba5": {"Vzz_1e21_V_per_m2": -5.84, "asymmetry": 0.95, "isotope": "137Ba", "quadrupole_coupling_size_MHz": 33.3, "highest_NQR_line_MHz": 19.0}, "Ag": {"Vzz_1e21_V_per_m2": -6.21, "asymmetry": 0.25}, "As": {"Vzz_1e21_V_per_m2": 5.15, "asymmetry": 0.31, "Vzz_axis": "at 68° to its shortest bond (to Ba)", "isotope": "75As", "quadrupole_coupling_size_MHz": 38.7, "highest_NQR_line_MHz": 19.7}}}, "structure": {"cell": {"a": 10.121, "b": 14.399, "c": 7.837, "beta": 108.15}, "sites": [["Ba", "2a", 0, 0, 0], ["Ba", "2a", 0.2888, 0, 0.604], ["Ba", "4b", 0.1386, 0.3105, 0.7856], ["Ba", "4b", 0.3425, 0.3679, 0.4233], ["Ba", "4b", 0.4323, 0.1354, 0.1966], ["Ag", "4b", 0.1425, 0.1783, 0.3179], ["As", "2a", 0.6153, 0, 0.5408]], "relaxed_in": "r²SCAN", "starting_structure": "a calculated one from the Alexandria database"}, "ground_state": {"method": "r²SCAN", "program": "dft", "energy_above_hull_meV_per_atom": 69, "magnetic_order": "ferromagnetic", "kind_of_order_is_decided_in_this_method": false}, "notes_on_the_results": {"notes": ["By Löwdin's projections, As's p orbital along the axis of Vzz holds 1.32 electrons, and the two across it 1.35 each on average. These counts move charge from anions to cations, so they compare only between sites with like neighbours, and to about 0.03 electron. In our tests an imbalance of under 0.2 electron followed the gradient poorly.", "At Ba1, Ba2, Ba3, Ba4, Ba5 and Ag, a coarser mesh of k-points may change the gradient by up to a quarter, or by 0.04 × 10²¹ V/m² where it is small.", "Where the asymmetry is near 1, Vzz's sign and axis say little.", "The remaining notes are on the crystal's structure and ground state.", "The magnetic order is undecided, since no order with opposed spins was tried."]}, "run_times": {"this_property": ["r²SCAN single point with electric field gradients, with its SCF unconverged (11 atoms, 384 k-points, spin-polarised): 9.9 min on 16 vCPUs (AMD EPYC).", "r²SCAN single point with electric field gradients (11 atoms, 384 k-points, spin-polarised): 10 min on 32 vCPUs (AMD EPYC).", "r²SCAN single point with electric field gradients (11 atoms, 160 k-points, spin-polarised): 17 min on 16 vCPUs (AMD EPYC).", "r²SCAN single point (11 atoms, 160 k-points, spin-polarised): 8.8 min on 16 vCPUs (AMD EPYC).", "Together these used 15 vCPU-hours."]}}